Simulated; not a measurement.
{"formula": "Ba3TiSn2O9", "space_group": "P-3m1", "property": "refractive index and optical absorption", "method": {"name": "r²SCAN by independent particles, moved to HSE06's gap, without excitons, local fields, phonons or spin–orbit coupling", "program": "dft", "known_error": "In our tests on 54 crystals with direct gaps over 1.2 eV, it missed the refractive index measured below the gap by 3% on average, while Abbe numbers were about a quarter too high, and absorption near the edge was often only half the measured."}, "notes": ["The onsets share the error of HSE06's gap. In our tests on 35 oxides of early transition metals to which it gave over 4 eV, HSE06's gap was always wider than the measured one, mostly an edge of absorption, by 1.0 eV on average.", "The remaining notes are on the crystal's structure and ground state.", "In a wide-gap oxide of Ti, V, Nb, Ta, Mo or W, the gap in r²SCAN is typically 0 to 15% below the measured edge of absorption, by our tests."], "structure": {"cell": {"a": 5.777, "c": 7.077}, "sites": [["Ba", "1a", 0, 0, 0], ["Ba", "2d", "1/3", "2/3", 0.3347], ["Ti", "1b", 0, 0, 0.5], ["Sn", "2d", "1/3", "2/3", 0.829], ["O", "3e", 0.5, 0, 0], ["O", "6i", 0.1626, 0.8374, 0.6613]], "relaxed_in": "r²SCAN", "starting_structure": "a calculated one from the Alexandria database"}, "values": {"refractive_index_at_long_wavelengths": 2.07, "electronic_permittivity": 4.3, "refractive_index_at_589_nm": 2.13, "refractive_index_at_589_nm_by_polarisation": {"across c": 2.13, "along c": 2.12}, "birefringence_at_long_wavelengths": 0.003, "birefringence_at_589_nm": 0.004, "abbe_number": 29, "onset_of_direct_absorption_at_1_per_μm_eV": 4.64, "onset_above_band_gap_eV": 0.31, "onset_of_direct_absorption_at_10_per_μm_eV": 4.81, "direct_absorption_at_589_nm_per_μm": 0, "efficiency_of_an_ideal_solar_cell_0.5_μm_thick_by_direct_absorption_percent": 0.0}, "ground_state": {"method": "r²SCAN", "program": "dft", "energy_above_hull_meV_per_atom": 0, "magnetic_order": "none"}, "notes_on_the_results": {"notes": ["Every transition is moved up by 1.03 eV, which makes the least direct gap 4.58 eV, as in HSE06. The band gap in HSE06 is 4.33 eV, and without phonons nothing is absorbed between the two.", "The transition across r²SCAN's least direct gap, at A, is forbidden or nearly so: its Kane energy 2|p|²/m is under 0.01 eV. The first transition at that point whose mean Kane energy is 1 eV or more lies 0.92 eV higher.", "The polarisations' onsets lie close together: their spread, from where one reaches 1 per μm to where all do, is 0.03 eV.", "Up to 12 eV, the mean ε₂, smoothed, has peaks of 5.9 at 5.7 eV, 2.7 at 7.2 eV, 5.7 at 9.3 eV and 5.0 at 10.8 eV."]}, "run_times": {"this_property": ["HSE06 single point with band energies (15 atoms, 36 k-points, bands at 3 k-points): 20 s on 16 vCPUs (AMD EPYC).", "r²SCAN single point with independent-particle optics, 2 runs (15 atoms, 100 k-points): 18 s (1 k-point for the optics, 47 empty bands) and 8.9 min (65 empty bands) on 4 vCPUs (AMD EPYC).", "Together these used 42 vCPU-minutes."]}}